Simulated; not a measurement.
{"material": "a (100) superlattice of rutile TiO₂ and GeO₂, with 2 and 1 planes of cations in turn, stress-free", "wanted": "its permittivity, soft modes and gap, as a capacitor's dielectric", "series": ["a (100) superlattice of rutile TiO₂ and another oxide, with 2 and 1 planes of cations in turn, stress-free: that oxide changes", "a (hkl) superlattice of rutile TiO₂ and GeO₂, with 2 and 1 planes of cations in turn, stress-free: the layers' plane changes", "a (100) superlattice of rutile TiO₂ and GeO₂, stress-free: the number of planes of each changes"], "method": "Plane-wave PAW DFT in VASP 6.6.1 (a patched build, r10), at 0 K and without spin, in a neutral periodic cell, Ti₈Ge₄O₂₄. It has a cutoff of 600 eV, mostly the GW potentials, a correction for Pulay stress, and 18 k-points, moved a quarter of a step off Γ. The learned potential PET-MAD searched for distortions from 34 shaken starts, and PBEsol relaxed its lowest minimum. Each functional relaxed the atoms and the lattice itself, and went on downhill wherever a vibration at Γ was unstable, alone or with a strain, whose stiffness was taken from the learned potential. So only distortions with this cell's period were tried. Force constants are by central differences: along all 105 directions in PBEsol, and along the soft and polar ones (15 in r²SCAN+rVV10 and 15 in the LDA) in the others, with PBEsol's between the rest. Optical permittivities and Born charges are by perturbation theory, which VASP doesn't have for meta-GGAs. So each permittivity that is labelled r²SCAN+rVV10 has that functional's structure and forces, but PBEsol's optical part and Born charges on that structure. For fields of 1 MV/cm, the atoms are relaxed at fixed strain under the field's forces on their zero-field Born charges, with the symmetry that the field leaves. Gaps are on a finer mesh through Γ. A hybrid's is for the r²SCAN+rVV10 structure, as PBEsol's gap there plus the hybrid's change from it on a coarse mesh. The dielectric-dependent hybrid is PBE0 with its share of exact exchange set to 1 over PBEsol's mean optical permittivity there. In r²SCAN+rVV10 the force on an atom of Ge has a numerical ripple as it crosses the real-space grid. That was measured by sliding the whole crystal rigidly, at one k-point, and taken off the force constants, though some of it remains in the structure and in the values in a field. ", "definitions": "Permittivities are relative and at fixed strain, for one domain with classical ions at 0 K, and have no part from moving walls, hopping defects or carriers. a, b and c are the conventional axes of the ideal rutile structure, as this cell deforms them. Where it shears them, values along a, b and c are along the three perpendicular directions that lie nearest to them. A mean is a third of the trace. A numerical range is for every force constant being 0.1 eV/Å² stiffer or softer, and a permittivity is given as over a value where a direction that carries a dipole is too flat to resolve. The permittivity between two fields is the change in electric displacement over the change in field, each applied to the relaxed cell. An axis's soft mode is the lowest transverse vibration that gives at least a tenth of the ions' permittivity along it, or else the one that gives most. Where several give about a tenth, a slight change in the forces can change which that is. A negative frequency is an imaginary one. A polar distortion is one that allows a polarisation which the ions on their ideal sites wouldn't, and may be only a dopant's off-centring. Shifts are from the nearest ideal sites, less the anions' mean shift. Their polarisation has no part from the electrons, and includes that of the atoms that move around a dopant or vacancy, which isn't ferroelectricity. Space groups hold within 0.012 Å, and coordinations are Hoppe's effective ones. A cell's framework is the bonds of the cations on Ti's sites, up to 1.3 times each one's mean length. The cell counts as its phase while it keeps most of the ideal framework's bonds, gains few others, and keeps roughly its shape, so it may be tilted, distorted, or rebuilt around a dopant.", "known_errors": ["Against measurements, where the first method is judged by marks that were set beforehand. In these checks alone, a cell with any polar distortion counts as having a 1/ε of 0, since none of the measured crystals is ferroelectric.", "1/ε of rutile, anatase, SnO₂ and GeO₂ at room temperature, in r²SCAN+rVV10, PBEsol and the LDA: 7 values are off by a mean 27%, 31% and 21%, or with signs −23%, −31% and −19% (mark 20%). That misses.", "1/ε of rutile, titanates and BaZrO₃ under 50 K, in r²SCAN+rVV10, PBEsol and the LDA: 6 values are off by a mean 32%, 49% and 31%, or with signs −27%, −49% and −2.7% (mark 20%). That misses.", "1/ε between undoped oxides or their axes, in r²SCAN+rVV10, PBEsol and the LDA: 20 changes are off by 23%, 24% and 26% of their mean size (mark 50%); the sign is right in 20, 20 and 20 of 20 (mark 80%). That passes. Scored again afterwards, with each polar cell's own permittivity: 20 changes are off by 24%, 26% and 26% of their mean size; the sign is right in 20, 19 and 20 of 20.", "SrTiO₃'s permittivity between ±1 MV/cm at room temperature, from a fit that is probably extrapolated, and which of two directions in rutile a field lowers more, in r²SCAN+rVV10, PBEsol and the LDA: 1 value is off by 39%, 54% and 17%, or with signs 39%, 54% and 17% (mark 30%); the sign is right in 1, 1 and 1 of 1 (mark 100%). That misses.", "Undoped oxides' soft modes at room temperature, in r²SCAN+rVV10, PBEsol and the LDA: 11 values are off by a mean 17%, 27% and 15%, or with signs −14%, −27% and −9% (mark 15%). That misses.", "Undoped oxides' lattice constants at room temperature, in r²SCAN+rVV10, PBEsol and the LDA: 12 values are off by a mean 0.2%, 0.3% and 1.2%, or with signs −0.2%, −0.3% and −1.2% (mark 0.5%). That passes.", "Undoped oxides' optical permittivity, which for the first method is PBEsol's on its structure, in r²SCAN+rVV10, PBEsol and the LDA: 7 values are off by a mean 15%, 16% and 15%, or with signs 15%, 16% and 15% (mark 10%). That misses.", "Undoped oxides' gaps, mostly optical ones, in HSE06, the dielectric-dependent hybrid, r²SCAN+rVV10, PBEsol and the LDA: 18 values are off by a mean 8%, 6%, 29%, 42% and 40%, or with signs −2.6%, 3.0%, −29%, −42% and −40% (mark 10%); 11 changes are off by 38%, 20%, 38%, 48% and 43% of their mean size (mark 50%); the sign is right in 10, 11, 10, 9 and 10 of 11 (mark 80%). That passes.", "No superlattice has a check against measurements.", "Undoped rutile TiO₂ is much too soft here. Its permittivity in r²SCAN+rVV10 is about 270 along a and 440 along c, against a measured 90 and 167 at room temperature, and 115 and 251 at 4 K (Samara and Peercy). So it probably turns polar too readily with strain or dopants. In PBEsol even the stress-free crystal distorts, by its vibration at (½, ½, ¼), which the real one doesn't.", "A ferroelectric cell's permittivity is that of one frozen domain. So a dopant or strain that makes it more polar can lower it here, and yet raise it at room temperature, by bringing the Curie point nearer. No such permittivity has a check against measurements.", "A finer k-mesh moved a soft mode's force constant by up to 0.1 eV/Å² in rutile, anatase and SrTiO₃, which is about 3% of a permittivity of 100, and 30% of one of 1,000. Equivalent axes can differ by as much. Four cases were repeated whole on finer meshes, which moved their gaps by under 1%.", "In the first 63 repeats in Quantum ESPRESSO, with other potentials, PBEsol's 1/ε differed by a median 3%. Soft crystals differed more: KTaO₃'s permittivity was about 330 here and 2,500 there, and BaO's 109 and 75.", "The learned potential slightly favours polar forms. Of the first 135 cells that were searched again from another seed, two ended lower, by 1 and 4 meV per formula unit. "], "static_permittivity_normal_to_the_layers": {"r²SCAN+rVV10": 36.3, "PBEsol": 40.0, "LDA": 35.1}, "static_permittivity_along_a_b_c": {"r²SCAN+rVV10": [36.3, 36.9, 130], "PBEsol": [40.0, 41.0, 196], "LDA": [35.1, 36.4, 124]}, "mean_static_permittivity": {"r²SCAN+rVV10": 67.8, "PBEsol": 92.4, "LDA": 65.3}, "optical_permittivity_along_a_b_c": {"PBEsol on the r²SCAN+rVV10 structure": [5.94, 5.95, 7.5], "PBEsol": [5.91, 5.92, 7.5], "LDA": [5.91, 5.94, 7.48]}, "normal to the layers": {"static_permittivity's_numerical_range": {"r²SCAN+rVV10": [35.9, 36.7], "PBEsol": [39.5, 40.6], "LDA": [34.7, 35.5]}, "permittivity_between_fields_of_±1_MV_per_cm": {"r²SCAN+rVV10": 36.0, "PBEsol": 39.7, "LDA": 34.9}, "polarisation_gained_in_each_field_uC_per_cm2": {"r²SCAN+rVV10": [3.1, 3.1], "PBEsol": [3.42, 3.42], "LDA": [3.0, 3.0]}, "energy_stored_in_each_field_J_per_cm3": {"r²SCAN+rVV10": [1.55, 1.55], "PBEsol": [1.7, 1.7], "LDA": [1.49, 1.49]}}, "soft_mode_along_a_b_c_per_cm": {"r²SCAN+rVV10": [247, 168, 122], "PBEsol": [234, 160, 102], "LDA": [247, 253, 126]}, "its_share_of_the_ions'_permittivity": {"r²SCAN+rVV10": [0.77, 0.11, 0.7], "PBEsol": [0.76, 0.13, 0.8], "LDA": [0.74, 0.73, 0.66]}, "the_cell's_lowest_and_highest_optical_vibration_per_cm": {"PBEsol": [76, 805]}, "gap_eV": {"r²SCAN+rVV10": 2.06, "PBEsol": 1.65, "LDA": 1.64, "HSE06": 3.28, "dielectric-dependent hybrid": 3.11}, "dielectric-dependent_hybrid's_share_of_exact_exchange": 0.155, "space_group": {"r²SCAN+rVV10": "Pnnm", "PBEsol": "Pnnm", "LDA": "Pnnm"}, "a_b_c_A": {"r²SCAN+rVV10": [4.538, 4.534, 2.919], "PBEsol": [4.551, 4.549, 2.914], "LDA": [4.511, 4.508, 2.894]}, "angles_deg": {"r²SCAN+rVV10": [90.0, 90.0, 90.0], "PBEsol": [90.0, 90.0, 90.0], "LDA": [90.0, 90.0, 90.0]}, "volume_per_formula_unit_A3": {"r²SCAN+rVV10": 30.03, "PBEsol": 30.16, "LDA": 29.42}, "mean_polar_shift_of_Ti_along_a_b_c_A": {"r²SCAN+rVV10": [0.0, 0.0, 0.0], "PBEsol": [0.0, 0.0, 0.0], "LDA": [0.0, 0.0, 0.0]}, "what_explains_them_in_r²SCAN+rVV10": {"by_element": {"Ti": {"mean_bond_A": 1.947, "shortest_bond_A": 1.91, "coordination": 5.9, "largest_shift_A": 0.04, "mean_PBEsol_born_charge_along_a_b_c_e": [5.11, 5.23, 7.66]}, "Ge": {"mean_bond_A": 1.899, "shortest_bond_A": 1.885, "coordination": 6.0, "largest_shift_A": 0.0, "mean_PBEsol_born_charge_along_a_b_c_e": [5.49, 5.22, 4.45]}, "O": {"largest_shift_A": 0.07, "mean_PBEsol_born_charge_along_a_b_c_e": [-2.62, -2.61, -3.29]}}, "framework's_bonds": {"ideal": 72, "lost": 0, "new": 0}, "valence_edge": {"over_the_mean_potential_at_the_oxygen_cores_eV": 122.93, "elements'_shares": {"O": 0.98}}, "conduction_edge": {"over_the_mean_potential_at_the_oxygen_cores_eV": 124.99, "elements'_shares": {"Ti": 0.84, "Ge": 0.08, "O": 0.08}}}, "changes": {"from": "rutile TiO₂, stress-free", "1000 over the mean static permittivity": {"r²SCAN+rVV10": 11.6, "PBEsol": 8.7, "LDA": 11.2, "methods_agree_on_the_sign": "yes"}, "the gap, in eV": {"r²SCAN+rVV10": -0.15, "PBEsol": -0.22, "LDA": -0.2, "HSE06": -0.12, "dielectric-dependent hybrid": 0.11, "methods_agree_on_the_sign": "no"}}, "r²SCAN+rVV10_structure": {"cell_A": [[0.0, 4.534, 0.0], [0.0, 0.0, 5.838], [13.614, 0.0, 0.0]], "fractional_positions": {"Ti": "0.9984 0.0000 0.9973; 0.4984 0.2500 0.1694; 0.9984 0.5000 0.9973; 0.4984 0.7500 0.1694; 0.5016 0.2500 0.4973; 0.5016 0.7500 0.4973; 0.0016 0.0000 0.6694; 0.0016 0.5000 0.6694", "Ge": "0.0000 0.0000 0.3333; 0.0000 0.5000 0.3333; 0.5000 0.2500 0.8333; 0.5000 0.7500 0.8333", "O": "0.3121 0.0000 0.1035; 0.7070 0.0000 0.2351; 0.8121 0.2500 0.0632; 0.1924 0.2500 0.2699; 0.3121 0.5000 0.1035; 0.7070 0.5000 0.2351; 0.8121 0.7500 0.0632; 0.1924 0.7500 0.2699; 0.2930 0.0000 0.4316; 0.6879 0.0000 0.5632; 0.8076 0.2500 0.3967; 0.1879 0.2500 0.6035; 0.2930 0.5000 0.4316; 0.6879 0.5000 0.5632; 0.8076 0.7500 0.3967; 0.1879 0.7500 0.6035; 0.3076 0.0000 0.7699; 0.6924 0.0000 0.8967; 0.7930 0.2500 0.7351; 0.2070 0.2500 0.9316; 0.3076 0.5000 0.7699; 0.6924 0.5000 0.8967; 0.7930 0.7500 0.7351; 0.2070 0.7500 0.9316"}}, "run_times": ["a search with the learned potential PET-MAD, 3 runs (24 to 36 atoms): 45 to 87 s each on 16 vCPUs (AMD EPYC).", "PBEsol relaxation in VASP, 2 runs (36 atoms): 449 to 618 s each on 32 vCPUs (AMD EPYC).", "PBEsol forces on displaced atoms in VASP, 3 runs (36 atoms): 1,186 to 1,549 s each on 32 vCPUs (AMD EPYC, Intel Xeon).", "r²SCAN+rVV10 relaxation in VASP (36 atoms): 1,861 s on 32 vCPUs (AMD EPYC).", "PBEsol permittivity and Born charges by perturbation theory in VASP, 2 runs (36 atoms): 3,487 to 7,551 s each on 32 vCPUs (AMD EPYC).", "r²SCAN+rVV10 forces on displaced atoms in VASP, 4 runs (36 atoms): 1,449 to 1,995 s each on 32 vCPUs (AMD EPYC).", "r²SCAN+rVV10 forces on a crystal that slides across the grid in VASP, 4 runs (24 to 36 atoms): 154 to 708 s each on 16 vCPUs (Intel Xeon).", "r²SCAN+rVV10 relaxation under constant forces in VASP (36 atoms): 1,828 s on 32 vCPUs (AMD EPYC).", "r²SCAN+rVV10 levels on a fine mesh in VASP (36 atoms): 470 s on 32 vCPUs (AMD EPYC).", "PBEsol relaxation under constant forces in VASP (36 atoms): 495 s on 32 vCPUs (Intel Xeon).", "PBEsol levels on a fine mesh in VASP, 2 runs (36 atoms): 338 to 438 s each on 32 vCPUs (AMD EPYC).", "LDA relaxation in VASP (36 atoms): 817 s on 32 vCPUs (AMD EPYC).", "LDA forces on displaced atoms in VASP, 2 runs (36 atoms): 302 to 1,675 s each on 32 vCPUs (AMD EPYC, Intel Xeon).", "LDA permittivity and Born charges by perturbation theory in VASP (36 atoms): 2,297 s on 32 vCPUs (AMD EPYC).", "LDA relaxation under constant forces in VASP (36 atoms): 663 s on 32 vCPUs (AMD EPYC).", "LDA levels on a fine mesh in VASP (36 atoms): 279 s on 32 vCPUs (AMD EPYC).", "HSE06 single point in VASP, 3 runs (24 to 36 atoms): 557 to 1,880 s each on 32 vCPUs (AMD EPYC, Intel Xeon).", "dielectric-dependent hybrid single point in VASP (36 atoms): 1,791 s on 32 vCPUs (AMD EPYC).", "PBEsol relaxation in VASP, 6 runs (24 atoms): 185 to 577 s each on 16 vCPUs (AMD EPYC, Intel Xeon).", "PBEsol forces on displaced atoms in VASP, 9 runs (24 atoms): 512 to 931 s each on 16 vCPUs (AMD EPYC, Intel Xeon).", "r²SCAN+rVV10 relaxation in VASP, 4 runs (24 atoms): 936 to 1,492 s each on 16 vCPUs (AMD EPYC, Intel Xeon).", "PBEsol permittivity and Born charges by perturbation theory in VASP, 2 runs (24 atoms): 937 to 1,226 s each on 16 vCPUs (AMD EPYC).", "r²SCAN+rVV10 forces on displaced atoms in VASP, 4 runs (24 atoms): 676 to 924 s each on 16 vCPUs (AMD EPYC, Intel Xeon).", "LDA relaxation in VASP, 2 runs (24 atoms): 311 to 877 s each on 16 vCPUs (AMD EPYC).", "LDA forces on displaced atoms in VASP, 2 runs (24 atoms): 286 to 407 s each on 16 vCPUs (AMD EPYC, Intel Xeon).", "PBEsol levels on a fine mesh in VASP, 2 runs (24 atoms): 126 to 295 s each on 16 vCPUs (AMD EPYC, Intel Xeon)."]}